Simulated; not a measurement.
{"formula": "Sn2SiSe4", "space_group": "P2_1/m", "property": "Bader charges", "method": {"name": "r²SCAN+rVV10, with Bader's analysis of the density", "program": "our DFT code", "known_error": "In our tests on over 100 crystals, our DFT code's and VASP's mean charges of an element differed by 0.01 e in the median, and by about 0.3 e at most, in perchlorates, where our DFT code's match a calculation with all the electrons."}, "notes": ["A Bader charge is not an oxidation state: in a salt it's usually smaller, and in an alloy it also counts how the atoms share the space.", "Our own script averages the atoms' charges, and gives any maximum of the density on a bond between two like atoms of a non-metal or metalloid to those atoms.", "The values leave out spin–orbit coupling."], "caution": "The crystal's structure or ground state is in some doubt; see the notes after the results.", "values": {"mean_charges_e": {"Sn": 0.97, "Si": 2.25, "Se": -1.05}, "mean_basin_volumes_Å3": {"Sn": 25.8, "Si": 7.8, "Se": 32.6}}, "structure": {"cell": {"a": 6.848, "b": 6.784, "c": 8.562, "beta": 107.53}, "sites": [["Sn", "2e", 0.2137, 0.25, 0.4345], ["Sn", "2e", 0.2822, 0.25, 0.9388], ["Si", "2e", 0.6984, 0.25, 0.2866], ["Se", "2e", 0.8733, 0.25, 0.5577], ["Se", "2e", 0.9237, 0.25, 0.139], ["Se", "4f", 0.4752, 0.5049, 0.2152]], "relaxed_in": "r²SCAN+rVV10", "starting_structure": "a calculated one from the Alexandria database"}, "ground_state": {"method": "r²SCAN+rVV10", "program": "our DFT code", "energy_above_hull_meV_per_atom": 43, "magnetic_order": "none"}, "notes_on_the_results": {"notes": ["The remaining notes are on the crystal's structure and ground state.", "Another structure of this formula, one built by analogy with a form of Pb₂SiSe₄, in space group P2_1/c, lies 39 meV per atom below the crystal.", "At its size, the gap in r²SCAN+rVV10 is typically 20 to 40% too narrow, by our tests, and can be under half the real one."]}, "run_times": {"this_property": ["Our DFT code, r²SCAN+rVV10 single point with Bader charges (14 atoms, 96 k-points): 16 s on 16 vCPUs (AMD EPYC)."]}}